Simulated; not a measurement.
{"formula": "RbAl(NH2)4", "space_group": "P4/n", "property": "lattice thermal conductivity", "of": {"temperature_K": 600}, "method": {"name": "the phonons' Boltzmann equation with three-phonon, four-phonon and isotope scattering, and wave-like tunnelling between branches, on forces from r²SCAN+rVV10", "program": "The DFT code, phono3py 4.13 and FourPhonon 1.3, with our own scripts for the force constants", "known_error": "In our tests near 300 K, some in PBEsol, crystals that were too anharmonic for this method or had imaginary modes came out at 0.3 to 4 times the measured value."}, "notes": ["Wavevectors q are in the reciprocal axes of the conventional cell.", "The remaining notes are on the crystal's structure and ground state.", "The gap in r²SCAN+rVV10 is typically 20 to 30% too narrow, by our tests."], "caution": "Some of these results are doubtful; see the notes after them.", "structure": {"origin_choice": 2, "cell": {"a": 7.181, "c": 5.164}, "sites": [["Rb", "2c", 0.25, 0.25, 0.232], ["Al", "2a", 0.25, 0.75, 0], ["N", "8g", 0.0788, 0.6523, 0.2308], ["H", "8g", 0.0381, 0.4236, 0.8008], ["H", "8g", 0.0665, 0.7141, 0.4066]], "relaxed_in": "r²SCAN+rVV10", "starting_structure": "a measured one from the Crystallography Open Database"}, "values": {"conductivity_W_per_m_K": null}, "ground_state": {"method": "r²SCAN+rVV10", "program": "dft", "energy_above_hull_meV_per_atom": 0, "magnetic_order": "none"}, "notes_on_the_results": {"notes": ["The conductivity isn't settled, since at 600 K the calculated widths of its phonons are on average 89.9% of their frequencies, counting none as over 100%, and we trust this perturbation theory only up to 8%. Without four-phonon scattering, whose calculated rates are unsure once they are so high, the mean width would be 15.7%. The fitted force constants give no imaginary phonon.", "Much of the heat would pass by tunnelling between modes, which this method overestimates in a crystal of weakly bound layers, chains or molecules. The solution itself came to 3.77 W/(m K), as a mean over directions. That and the figures below may be far off, and count as no values. In our tests, crystals that were too anharmonic mostly came out at 0.4 to 0.9 times their measured conductivities, but CuI at 4 times. The force constants were fitted to the forces in 50 randomly displaced supercells, with Born charges found by perturbation theory with r²SCAN.", "By direction, the solution came to 3.24 W/(m K) in the plane of a and b, and 4.83 along c. The lowest isn't settled, since much of it is tunnelling between modes, which this method overestimates across weakly bound layers or chains.", "The heat capacity is 2.96 MJ/(m³ K). In displacements as large as classical thermal motion's, the cubic forces are 27% of the harmonic ones. The strongest bonds set that figure, which says little of a loosely held atom. Over all the modes, most of which carry little heat, the phonons' widths are on average 89.9% of their frequencies, and would be 15.7% without four-phonon scattering. Four-phonon collisions make 68% of the scattering of those that carry the heat.", "Half of the heat is carried by phonons below 31 cm⁻¹, and nine tenths below 87, in a spectrum that reaches 3548 and whose widest gap runs from 1619 to 3457. Half is carried by free paths of over 2.1 nm, in modes that hold 0.23% of the heat capacity. Half is carried by phonons that are faster than 2.2 km/s, and half by those that live longer than 0.82 ps. These medians follow whichever modes still carry the heat, so more scattering can raise them.", "By frequency, 66% of the heat is carried below 40 cm⁻¹, and from there, in steps of 20 cm⁻¹, the shares are 17, 6, 4 and 3%, with 4% above 120. By branch, counted from the lowest at each wavevector, the first 6 carry 23, 37, 19, 6, 2 and 0%, and the other 78 together 12%.", "These are the 8 modes with the largest shares of the heat on this mesh of 225 wavevectors, each with its number of equivalent wavevectors, its frequency, speed and lifetime, and their joint share: branch 2 at q = (1/5, 0, 0), ×4, 26 cm⁻¹, 3.1 km/s, 3.2 ps, 21.2%; branch 1 at q = (1/5, 0, 0), ×4, 20 cm⁻¹, 2.0 km/s, 3.2 ps, 8.8%; branch 3 at q = (1/5, 0, 0), ×4, 37 cm⁻¹, 3.8 km/s, 0.58 ps, 5.6%; branch 2 at q = (1/5, 0, 1/9), ×8, 31 cm⁻¹, 2.5 km/s, 0.83 ps, 5.5%; branch 1 at q = (1/5, 0, 1/9), ×8, 25 cm⁻¹, 1.8 km/s, 1.4 ps, 4.9%; branch 3 at q = (0, 0, 1/9), ×2, 26 cm⁻¹, 3.2 km/s, 1.4 ps, 3.3%; branch 3 at q = (1/5, 0, 1/9), ×8, 43 cm⁻¹, 3.0 km/s, 0.28 ps, 2.8%; branch 2 at q = (1/5, 1/5, 1/9), ×8, 34 cm⁻¹, 2.5 km/s, 0.45 ps, 2.7%. The modes nearest Γ also stand for the longer waves that the mesh misses, so their shares, and those of the lowest frequencies, depend on the mesh. The four-phonon rates are sampled at random, so the lifetime and share of a mode that is scattered mostly that way can be far off.", "It would be 7% higher without four-phonon scattering, the same with one isotope of each element, and the same by relaxation times. Tunnelling between modes gives 98% of it, or 3.7 W/(m K), which is left out of the shares of the heat above. In grains of 100 nm, whose walls scatter every phonon, it is 3.76 W/(m K), or 100% as much. Of the heat in those grains, tunnelling aside, half is carried below 31 cm⁻¹ and nine tenths below 87, and the lowest three branches carry 78%. Tunnelling isn't calculated again for the mean values without four-phonon scattering, with one isotope of each element and in grains, but is held at 3.7 W/(m K).", "By the fitted force constants, the lowest optical mode at Γ is 48 cm⁻¹, moving the atoms mostly along c, with 100% of its kinetic energy on Rb; and the lowest mode of the waves that double the cell, at A, is 37 cm⁻¹, moving the atoms mostly along c, with 95% of its kinetic energy on Rb. Under 40 cm⁻¹ the fit can be off by tens of cm⁻¹, and can hide a weak instability.", "At 600 K its phonons are strongly damped. Heat then also shifts their frequencies, which is left out, and can change the value by a third or more. The widths and the four-phonon share may be too high, and the conductivity too low, since the crystal has stiff bonds, with phonons up to 3548 cm⁻¹, and where such bonds swing, as in a molecular ion, this method can overstate four-phonon scattering. Hydrogen's zero-point motion is large, and its effect on the force constants is left out. In our test, r²SCAN gave LiH 1.5 times its measured conductivity, and NaH 3 times a pressed pellet's.", "A separate calculation of its harmonic spectrum, by frozen waves, found no imaginary mode at its own wavevectors.", "The remaining notes are on the crystal's structure and ground state.", "Its volume ends 10% smaller than in the measured structure from which it began. The calculation leaves out thermal and zero-point expansion."]}, "run_times": {"this_property": ["Drawing of randomly displaced supercells: 2 s on 4 vCPUs (AMD EPYC).", "r²SCAN+rVV10 single point, 54 runs: from 6 s (84 atoms, 4 k-points) to 25 s (140 atoms, 2×2×2 k-mesh) on 16 vCPUs (AMD EPYC), summing to 11 min.", "r²SCAN DFPT permittivity and Born charges with their ground state (28 atoms, 48 k-points, further k-points of its own for the field's response): 11 s on 16 vCPUs (AMD EPYC).", "phono3py and FourPhonon, phonon Boltzmann transport with three-phonon scattering and randomly sampled four-phonon processes, after a fit of force constants to given forces (28 atoms, 225 three-phonon q-points): 4.5 min on 16 vCPUs (AMD EPYC).", "Together these used 4.2 vCPU-hours."]}}